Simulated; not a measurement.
{"formula": "CdGa2Br6", "space_group": "C2/c", "property": "effective masses", "method": {"name": "r²SCAN+rVV10 without spin–orbit coupling or phonons, as the bare bands' conductivity masses, averaged over each edge's carriers at 300 K", "program": "The DFT code and BoltzTraP2 26.3.1", "known_error": "In our tests against HSE06 with spin–orbit coupling, r²SCAN's mean masses were 8% off for the electrons of 12 semiconductors and 13% off for the holes of nine, which were mostly too light."}, "notes": ["A carrier's mass is the harmonic mean over directions.", "The distance to the next band is the least at one k-point, among the states within 0.1 eV of the edge.", "A density-of-states mass gives the effective density of states at 300 K, and can lie under the conductivity mass where a band isn't parabolic.", "Coordinates of k are in the reciprocal axes of the conventional cell.", "The remaining notes are on the crystal's structure and ground state.", "The gap of a halide in r²SCAN+rVV10 is typically 25 to 35% too narrow, by our tests."], "caution": "The crystal's structure or ground state is in some doubt; see the notes after the results.", "values": {"electron_mass_mₑ": 1.7, "electron_masses_by_direction_mₑ": {"along c": 1.3, "along b": 1.6, "normal to the bc plane": 2.5}, "electron_density_of_states_mass_mₑ": 1.5, "effective_density_of_conduction_states_at_300_K_per_cm3": 4.5e+19, "conduction_bottom_at": "zone-boundary point k = (1, 0, 0)", "distance_to_the_next_conduction_band_eV": 0.35, "hole_mass_mₑ": 2.2, "hole_masses_by_direction_mₑ": {"at 16° from a": 0.98, "at 16° from the normal to the ab plane": 4.1, "along b": 10}, "hole_density_of_states_mass_mₑ": 4.0, "effective_density_of_valence_states_at_300_K_per_cm3": 2e+20, "valence_top_at": "near k = (0.59, 0, −0.02)", "distance_to_the_next_valence_band_eV": 0.04}, "structure": {"cell": {"a": 14.5, "b": 11.536, "c": 6.704, "beta": 102.04}, "sites": [["Cd", "4e", 0, 0.06, 0.25], ["Ga", "8f", 0.084, 0.4254, 0.2608], ["Br", "8f", 0.1124, 0.0941, 0.6056], ["Br", "8f", 0.1676, 0.4199, 0.6212], ["Br", "8f", 0.1277, 0.2587, 0.1095]], "relaxed_in": "r²SCAN+rVV10", "starting_structure": "a calculated one from the Alexandria database"}, "ground_state": {"method": "r²SCAN+rVV10", "program": "dft", "energy_above_hull_meV_per_atom": 38, "magnetic_order": "none"}, "notes_on_the_results": {"notes": ["The remaining notes are on the crystal's structure and ground state.", "The crystal's relaxation moved far from the starting structure."]}, "run_times": {"this_property": ["r²SCAN+rVV10 single point with band energies, 5 runs (18 atoms, 24 k-points): from 12 s (bands at 34 k-points) to 76 s (bands at 320 k-points) on 16 vCPUs (Intel Xeon), summing to 3.4 min.", "r²SCAN+rVV10 single point with band energies (18 atoms, 24 k-points, bands at 1 k-point): 23 s on 4 vCPUs (Intel Xeon).", "BoltzTraP2, band interpolation and Boltzmann transport (18 atoms, 10 bands, 457 irreducible k-points): 8 s on 4 vCPUs (AMD EPYC).", "Together these used 56 vCPU-minutes."]}}